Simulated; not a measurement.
{"formula": "BaIr2Zn2B", "space_group": "P4/mmm", "property": "relaxed structure and formation energy", "method": {"name": "r²SCAN", "program": "our DFT code", "known_error": "On alloys and other crystals with few anions or none in our tests, it missed measured formation enthalpies by 0.05 eV per atom and volumes by 1.5% on average. Its competing phases and elements may have used one too. Put on one zero, their energies agreed within 0.13 meV per atom in nine of ten, but about one magnetic run in fifty ended in another state."}, "notes": ["A learned potential took the relaxation's first steps, and DFT finished it. No distortion of lower symmetry was looked for, except any that an order of spins or orbitals brings, so the crystal may be unstable against one.", "The values with spin–orbit coupling rest on a further run, with no atom moved. All the others leave it out. In our tests on six compounds, our DFT code and VASP differed by 0.01 eV per atom on average in the coupling's effect on the formation energy.", "The hull is built from a list of measured and predicted phases of these elements, in the same method. Most of those were relaxed by a learned potential and then loosely by DFT, which in a few left the potential's cell as it was.", "In our tests the cohesive energies of 22 transition metals missed by 0.4 eV per atom on average, and a compound carries its elements' errors in proportion.", "The states at the Fermi level are averaged over about 0.1 eV.", "Our list of phases has no other structure of this formula, so none was compared."], "structure": {"cell": {"a": 4.174, "c": 6.075}, "sites": [["Ba", "1a", 0, 0, 0], ["Ir", "2e", 0, 0.5, 0.5], ["Zn", "2h", 0.5, 0.5, 0.2388], ["B", "1b", 0, 0, 0.5]], "relaxed_in": "r²SCAN", "before_relaxation": {"source": "a calculated one from the Alexandria database", "space_group": "P4/mmm", "cell": {"a": 4.207, "c": 6.141}, "sites": [["Ba", "1a", 0, 0, 0], ["Ir", "2e", 0, 0.5, 0.5], ["Zn", "2h", 0.5, 0.5, 0.2377], ["B", "1b", 0, 0, 0.5]]}}, "values": {"formation_energy_eV_per_atom": -0.458, "energy_above_hull_meV_per_atom": 3, "cohesive_energy_eV_per_atom": 4.69, "band_gap_eV": 0.0, "states_at_fermi_level_per_eV_per_atom": 0.33, "unenhanced_sommerfeld_coefficient_mJ_per_K2_per_mol_of_atoms": 0.77, "density_g_per_cm3": 10.41, "volume_Å3_per_atom": 17.64, "magnetic_order": "none", "formation_energy_with_spin_orbit_eV_per_atom": -0.442, "band_gap_with_spin_orbit_eV": 0.0, "states_at_fermi_level_with_spin_orbit_per_eV_per_atom": 0.35, "dimensions_of_bonding": 3, "is_polar": false, "nearest_neighbours_Å": {"Ir–B": 2.09, "Ir–Zn": 2.62, "Ba–B": 3.04}, "neighbours": {"Ba": "2 B at 3.04 Å, 8 Zn at 3.29 Å and 8 Ir at 3.69 Å", "Ir": "2 B at 2.09 Å (180° apart), 4 Zn at 2.62 Å, 4 Ir at 2.95 Å and 4 Ba at 3.69 Å", "Zn": "4 Ir at 2.62 Å, 2 Zn at 2.90 and 3.17 Å and 4 Ba at 3.29 Å", "B": "4 Ir at 2.09 Å and 2 Ba at 3.04 Å [BIr₄Ba₂ octahedron]"}, "lowest_mixture_of_other_formulas": [{"formula": "BaIr2B2", "space_group": "I4/mmm", "share_of_atoms": 0.417, "formation_energy_eV_per_atom": -0.604, "structure_is_from": "the Materials Project"}, {"formula": "BaIrZn3", "space_group": "Imma", "share_of_atoms": 0.318, "formation_energy_eV_per_atom": -0.393, "structure_is_from": "OQMD"}, {"formula": "Ir4Zn9", "space_group": "I4/mmm", "share_of_atoms": 0.206, "formation_energy_eV_per_atom": -0.305, "structure_is_from": "our own calculations"}, {"formula": "BaIr2", "space_group": "P4_332", "share_of_atoms": 0.059, "formation_energy_eV_per_atom": -0.362, "structure_is_by_analogy": true}], "energy_above_that_mixture_meV_per_atom": 3}, "notes_on_the_results": {"notes": ["The formation energy is relative to bcc Ba, fcc Ir, hcp Zn and α-rhombohedral B.", "No lower state came from starting with parallel spins."]}, "run_times": {"relaxation_and_ground_state": ["The learned potential PET-MAD, first guess at the structure, which DFT may not use (6 atoms): 16 s on 4 vCPUs (AMD EPYC).", "Our DFT code, r²SCAN single point, 5 runs (6 atoms): from 8 s (294 k-points, light settings) to 14 s (810 k-points) on 4 vCPUs (AMD EPYC), summing to 59 s.", "Our DFT code, r²SCAN relaxation (6 atoms, 384 k-points, 5 steps): 17 s on 4 vCPUs (AMD EPYC).", "Our DFT code, r²SCAN single point with band energies (6 atoms, 392 k-points, bands at 207 k-points): 17 s on 4 vCPUs (AMD EPYC).", "Our DFT code, r²SCAN single point with density of states (6 atoms, 245 k-points, 1,960-point k-mesh for the density of states): 10 s on 4 vCPUs (AMD EPYC).", "Our DFT code, r²SCAN+SOC single point with density of states (6 atoms, 245 k-points, 1,960-point k-mesh for the density of states): 26 s on 16 vCPUs (AMD EPYC).", "Together these used 15 vCPU-minutes."]}}